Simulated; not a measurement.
{"formula": "C6H15N3O7", "space_group": "C2/c", "property": "refractive index and optical absorption", "method": {"name": "r²SCAN+rVV10 by independent particles, moved to HSE06's gap, without excitons, local fields, phonons or spin–orbit coupling", "program": "dft", "known_error": "In our tests on three crystals of molecules or rare-gas atoms the refractive index was 6 to 9% too high, partly because their relaxed cells are denser than the measured ones."}, "notes": ["Local fields, which are strong in a molecule or a molecular ion, would lower the index most along its bonds, and can halve the birefringence, though they hardly changed a carbonate's.", "The nitrate ion also absorbs light near 4.1 eV, by an excitation within the ion, which a band gap leaves out (in water at 303 nm: Holliman et al., 2017, Sci. Rep. 7, 11105).", "The onsets rest on HSE06's gap, which is too narrow in such crystals, and leave out excitons, which lower a real edge and so take back much of that error, or reverse it. In our two tests, that gap lay 0.3 and 0.4 eV above the measured edge of absorption.", "Coordinates of k are in the reciprocal axes of the conventional cell.", "The remaining notes are on the crystal's structure and ground state.", "In a crystal of molecules, the gap in r²SCAN+rVV10 was typically 35 to 45% narrower than by G₀W₀ in our tests."], "values": {"refractive_index_at_long_wavelengths": 1.58, "electronic_permittivity": 2.51, "refractive_index_at_589_nm": 1.6, "refractive_index_at_589_nm_by_polarisation": {"at 23° from a": 1.5, "at 46° from c": 1.63, "along b": 1.66}, "birefringence_at_long_wavelengths": 0.154, "birefringence_at_589_nm": 0.164, "abbe_number": 61, "onset_of_direct_absorption_at_1_per_μm_eV": 6.02, "onset_above_band_gap_eV": 0.36, "onset_of_direct_absorption_at_10_per_μm_eV": 7.02, "direct_absorption_at_589_nm_per_μm": 0, "efficiency_of_an_ideal_solar_cell_0.5_μm_thick_by_direct_absorption_percent": 0.0}, "structure": {"cell": {"a": 19.227, "b": 5.179, "c": 10.797, "beta": 112.81}, "sites": [["C", "8f", 0.0916, 0.195, 0.5533], ["C", "8f", 0.1319, 0.048, 0.6822], ["C", "8f", 0.1821, 0.2188, 0.7947], ["H", "4c", 0.25, 0.25, 0], ["H", "8f", 0.0531, 0.0716, 0.4753], ["H", "8f", 0.0601, 0.358, 0.5691], ["H", "8f", 0.0902, 0.0426, 0.2142], ["H", "8f", 0.1177, 0.4367, 0.4256], ["H", "8f", 0.1663, 0.1091, 0.1686], ["H", "8f", 0.1695, 0.1615, 0.4606], ["H", "8f", 0.1887, 0.3984, 0.574], ["O", "4e", 0, 0.3338, 0.25], ["O", "8f", 0.0491, 0.303, 0.8442], ["O", "8f", 0.1931, 0.4477, 0.7772], ["O", "8f", 0.2132, 0.104, 0.9112], ["N", "4e", 0, 0.5749, 0.25], ["N", "8f", 0.1459, 0.3038, 0.4995]], "relaxed_in": "r²SCAN+rVV10", "starting_structure": "a measured one from the Crystallography Open Database"}, "ground_state": {"method": "r²SCAN+rVV10", "program": "dft", "energy_above_hull_meV_per_atom": 236, "magnetic_order": "none"}, "notes_on_the_results": {"notes": ["Every transition is moved up by 1.53 eV, which makes the least direct gap 5.70 eV, as in HSE06. The band gap in HSE06 is 5.66 eV, and without phonons nothing is absorbed between the two.", "The transition across r²SCAN+rVV10's least direct gap, at a point near k = (1, 0.4, 0), is forbidden or nearly so: its Kane energy 2|p|²/m is under 0.01 eV. The first transition at that point whose mean Kane energy is 1 eV or more lies 1.39 eV higher.", "Direct absorption that is under 1 per μm, but can still matter in a thick piece, begins at the least direct gap of 5.70 eV.", "Some polarisation reaches 1 per μm at 6.00 eV, and at 7.31 eV all of them do, a spread of 1.31 eV. The first polarisation lies at 12° from a and the last at 29° from a, 41° apart. In between, the strongest absorption falls back to 0.00 per μm, at 6.52 eV.", "Up to 13 eV, the mean ε₂, smoothed by 0.1 eV, has peaks of 4.5 at 7.2 eV, 1.8 at 8.4 eV, 1.5 at 10.2 eV and 1.7 at 12.0 eV.", "The remaining notes are on the crystal's structure and ground state.", "Its volume ends 6% smaller than in the measured structure from which it began. The calculation leaves out thermal and zero-point expansion."]}, "run_times": {"this_property": ["HSE06 single point with band energies (62 atoms, 15 k-points, bands at 7 k-points): 40 s on 16 vCPUs (Intel Xeon).", "r²SCAN+rVV10 single point with independent-particle optics (62 atoms, 36 k-points, 229 bands, k·p interpolation between the k-points): 56 s on 16 vCPUs (Intel Xeon).", "r²SCAN+rVV10 single point with independent-particle optics (62 atoms, 36 k-points, 1 k-point for the optics, 88 empty bands): 34 s on 16 vCPUs (Intel Xeon).", "Together these used 35 vCPU-minutes."]}}